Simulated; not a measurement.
{"formula": "LaYBr6", "space_group": "C2/m", "property": "one free layer's structure and bands, and the energy to peel it off the crystal", "method": {"name": "r²SCAN+rVV10, with HSE06 for the gap that is marked so", "program": "dft", "known_error": "In our tests its exfoliation energies lay within the wide scatter of measurements for three crystals and 35% under the one measurement for a fourth, the gaps of 11 monolayers were on average a fifth narrower than tunnelling spectra give on a substrate (which itself narrows them), and the ionisation energies of three dichalcogenides were within 0.15 eV of the usual values on a substrate, so that with the narrow gaps their affinities came out 0.4 to 0.6 eV too large, while wide-gap BN's ionisation energy was 1.5 eV too small. Those tests were all without HSE06."}, "notes": ["Here k is in the reciprocal vectors of the layer's cell.", "The layer's values leave out spin–orbit coupling.", "The shortest contact between the crystal's layers is Br–Br.", "The layer was relaxed with about 14 Å of vacuum between its images, keeping its symmetry, and wasn't tested for distortions or unstable vibrations. Its cell is converged to about 0.3% by its stress, with any steps made between relaxations in fixed cells.", "The space group and the ground state are the bulk crystal's, as are the sizes of the errors in the later notes, though their warnings about the method hold for the layer too.", "The remaining notes are on the crystal's structure and ground state.", "The gap of a halide in r²SCAN+rVV10 is typically 25 to 35% too narrow, by our tests."], "caution": "Some of these results are doubtful; see the notes after them.", "structure": {"free_layer": {"layer_group_in_its_standard_setting": "cmmm", "cell": {"a": 7.107, "b": 7.107, "gamma": 106.82}, "columns": ["element", "x", "y", "height_Å"], "atoms": [["La", 0.0, 0.0, 0.0], ["Y", 0.5, 0.5, 0.0], ["Br", 0.2624, 0.2624, -1.94], ["Br", 0.7376, 0.7376, -1.94], ["Br", 0.2559, 0.7441, 0.0], ["Br", 0.7441, 0.2559, 0.0], ["Br", 0.2624, 0.2624, 1.94], ["Br", 0.7376, 0.7376, 1.94]], "relaxed_in": "r²SCAN+rVV10"}, "bulk_crystal": {"cell": {"a": 7.118, "b": 11.678, "c": 7.094, "beta": 106.62}, "sites": [["La", "2a", 0, 0, 0], ["Y", "2d", 0, 0.5, 0.5], ["Br", "4i", 0.2484, 0, 0.7364], ["Br", "8j", 0.2327, 0.3343, 0.7423]], "relaxed_in": "r²SCAN+rVV10", "starting_structure": "a calculated one from the Alexandria database"}}, "values": {"exfoliation_energy_meV_per_Å2": 11.6, "exfoliation_energy_meV_per_atom": 70, "layer_band_gap_eV": 4.02, "layer_gap_is_direct": null, "layer_least_direct_gap_eV": 4.06, "layer_least_direct_gap_at": "k = (0.5, −0.5)", "layer_band_gap_hse06_eV": 4.74, "layer_ionisation_energy_eV": 7.57, "layer_electron_affinity_eV": 3.55, "layer_magnetic_order": "none", "layer_thickness_between_outermost_nuclei_Å": 3.88, "layer_strain_when_freed_percent": {"least": -0.3, "greatest": 0.2}, "layer_spacing_in_the_crystal_Å": 5.84, "shortest_contact_between_layers_Å": 3.91}, "ground_state": {"method": "r²SCAN+rVV10", "program": "dft", "energy_above_hull_meV_per_atom": 81, "magnetic_order": "none"}, "notes_on_the_results": {"notes": ["The layer's gap comes out indirect, with its valence top at k = (0.5, −0.5) and its conduction bottom at k = (0.5, 0), but by under 0.1 eV, too little for the method to settle.", "In HSE06, by the DFT code, at the same positions and without spin–orbit coupling, the layer's gap is 4.74 eV, direct or nearly so. The crystal's gap in HSE06 is 4.50 eV."]}, "run_times": {"this_property": ["r²SCAN+rVV10 single point, 7 runs (8 atoms): from 6 s (16 k-points, cell with vacuum) to 24 s (80 k-points) on 4 vCPUs, summing to 1.9 min.", "r²SCAN+rVV10 relaxation in a fixed cell, 5 runs (8 atoms, 16 k-points, cell with vacuum): from 4 s (4 steps) to 16 s (6 steps) on 16 vCPUs, summing to 54 s.", "r²SCAN+rVV10 single point with band energies, 2 runs (8 atoms, 16 k-points, cell with vacuum): 4 s (bands at 20 k-points) and 18 s (bands at 35 k-points) on 16 vCPUs.", "HSE06 single point with band energies (8 atoms, 12 k-points, bands at 6 k-points, cell with vacuum): 24 s on 32 vCPUs (Intel Xeon).", "HSE06 single point with band energies (8 atoms, 3×3×3 k-mesh, bands at 6 k-points): 15 s on 16 vCPUs (Intel Xeon).", "Together these used 45 vCPU-minutes."]}}